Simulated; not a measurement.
{"formula": "BaGe2", "space_group": "P4_332", "property": "effective masses", "method": {"name": "r²SCAN without spin–orbit coupling or phonons, as the bare bands' conductivity masses, averaged over each edge's carriers at 300 K", "program": "The DFT code and BoltzTraP2 26.3.1", "known_error": "In our tests against HSE06 with spin–orbit coupling, r²SCAN's mean masses were 8% off for the electrons of 12 semiconductors and 13% off for the holes of nine, which were mostly too light."}, "notes": ["The distance to the next band is the least at one k-point, among the states within 0.1 eV of the edge.", "Coordinates of k are in the reciprocal axes of the conventional cell."], "caution": "The crystal's structure or ground state is in some doubt; see the notes after the results.", "structure": {"cell": {"a": 6.944}, "sites": [["Ba", "4a", 0.125, 0.125, 0.125], ["Ge", "8c", 0.426, 0.426, 0.426]], "relaxed_in": "r²SCAN", "starting_structure": "a calculated one from the Alexandria database"}, "values": {"electron_mass_mₑ": 0.58, "electron_density_of_states_mass_mₑ": 2.6, "effective_density_of_conduction_states_at_300_K_per_cm3": 1.1e+20, "conduction_bottom_at": "near k = (0.2, 0, 0)", "distance_to_the_next_conduction_band_eV": 0.0, "hole_mass_mₑ": 0.26, "hole_density_of_states_mass_mₑ": 0.84, "effective_density_of_valence_states_at_300_K_per_cm3": 1.9e+19, "valence_top_at": "near k = (0.32, 0, 0)", "distance_to_the_next_valence_band_eV": 0.46}, "ground_state": {"method": "r²SCAN", "program": "dft", "energy_above_hull_meV_per_atom": 50, "magnetic_order": "none"}, "notes_on_the_results": {"notes": ["The remaining notes are on the crystal's structure and ground state.", "The crystal lies 50 meV per atom above another structure of this formula, one from the Materials Project in space group Pnma.", "In r²SCAN, a gap as narrow as this crystal's is often half the real one, or less."]}, "run_times": {"this_property": ["r²SCAN single point with band energies, 2 runs (12 atoms, 108 k-points): 18 s (bands at 1 k-point) and 19 s (bands at 19 k-points) on 4 vCPUs (Intel Xeon).", "r²SCAN single point with band energies, 5 runs (12 atoms, 108 k-points): from 14 s (bands at 232 k-points) to 62 s (bands at 320 k-points) on 16 vCPUs, summing to 3.0 min.", "BoltzTraP2, band interpolation and Boltzmann transport (12 atoms, 5 bands, 571 irreducible k-points): 15 s on 4 vCPUs (AMD EPYC).", "Together these used 51 vCPU-minutes."]}}